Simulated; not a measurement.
{"formula": "C12H22O6Zn", "space_group": "P-1", "property": "spin–orbit splittings at the band edges", "method": {"name": "r²SCAN with spin–orbit coupling", "program": "dft", "known_error": "In our tests on 11 semiconductors with no atom heavier than tellurium, r²SCAN's split-off energies were typically 5% under the measured ones (in Carrier and Wei, arXiv:cond-mat/0403409), while its gaps are usually too narrow, and its spin splittings have had only one test against measurement (Sakano et al., arXiv:1205.3005)."}, "notes": ["The bands, and so the gap, were made self-consistent with spin–orbit coupling, with no atom moved.", "The crystal has an inversion, which with time reversal keeps every level twofold, so no band's spins are split.", "Coordinates of k are in the reciprocal axes of the conventional cell.", "The remaining notes are on the crystal's structure and ground state.", "In a crystal of molecules, the gap in r²SCAN+rVV10 was typically 35 to 45% narrower than by G₀W₀ in our tests."], "values": {"r²SCAN_gap_without_the_coupling_eV": 3.3, "r²SCAN_gap_with_the_coupling_eV": 3.3, "valence_top_at": "near k = (0.5, 0.42, 0.42)", "conduction_bottom_at": "zone-boundary point k = (0, 0, 0.5)", "valence_spin_splitting_meV": 0, "valence_spin_splitting_coefficient_α_eV_Å": 0, "conduction_spin_splitting_meV": 0, "conduction_spin_splitting_coefficient_α_eV_Å": 0}, "structure": {"cell": {"a": 5.266, "b": 7.149, "c": 10.279, "alpha": 69.46, "beta": 81.49, "gamma": 76.5}, "sites": [["Zn", "1a", 0, 0, 0], ["H", "2i", 0.0165, 0.4728, 0.8628], ["H", "2i", 0.162, 0.7075, 0.5188], ["H", "2i", 0.1798, 0.0343, 0.5633], ["H", "2i", 0.2832, 0.5103, 0.931], ["H", "2i", 0.2584, 0.5336, 0.4238], ["H", "2i", 0.2517, 0.1591, 0.2913], ["H", "2i", 0.3434, 0.3688, 0.8129], ["H", "2i", 0.3707, 0.1676, 0.0483], ["H", "2i", 0.4002, 0.3725, 0.2266], ["H", "2i", 0.4393, 0.7237, 0.3954], ["H", "2i", 0.4471, 0.2048, 0.4], ["C", "2i", 0.0761, 0.8292, 0.3002], ["C", "2i", 0.1473, 0.0358, 0.6693], ["C", "2i", 0.212, 0.4034, 0.8979], ["C", "2i", 0.2413, 0.6914, 0.4182], ["C", "2i", 0.337, 0.9099, 0.7611], ["C", "2i", 0.4282, 0.2135, 0.2939], ["O", "2i", 0.153, 0.8118, 0.1819], ["O", "2i", 0.1943, 0.2221, 1.0131], ["O", "2i", 0.3302, 0.8946, 0.8888]], "relaxed_in": "r²SCAN+rVV10", "starting_structure": "a measured one from the Crystallography Open Database"}, "ground_state": {"method": "r²SCAN+rVV10", "program": "dft", "energy_above_hull_meV_per_atom": 138, "magnetic_order": "none"}, "notes_on_the_results": {"notes": ["Without the coupling, the valence edge at the zone-boundary point k = (0.5, 0.5, 0.5) has three levels within 207 meV. With it, the second pair of levels there lies 147 meV lower than the first, and the third 209 meV lower. The closest fit to one threefold level has a split-off energy of 16 meV. That doesn't count as a value, since unrelated levels can fit so small an energy by chance.", "Without the coupling, the conduction edge isn't a threefold level that lies clear of the other bands, so it gets no split-off energy.", "The remaining notes are on the crystal's structure and ground state.", "Its volume ends 6% smaller than in the measured structure from which it began. The calculation leaves out thermal and zero-point expansion."]}, "run_times": {"this_property": ["r²SCAN single point, 2 runs (41 atoms): 5 s (30 k-points) and 9 s (120 k-points) on 16 vCPUs (AMD EPYC).", "r²SCAN single point with band energies, 2 runs (41 atoms, 30 k-points): 7 s (bands at 30 k-points) and 16 s (bands at 116 k-points) on 16 vCPUs (AMD EPYC).", "r²SCAN+SOC single point with band energies (41 atoms, 30 k-points, with a search for the band edges over many further k-points): 17 s on 16 vCPUs (AMD EPYC).", "Together these used 14 vCPU-minutes."]}}